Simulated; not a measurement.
{"formula": "Sc4Zn3Sn", "space_group": "R-3m", "property": "optical response and colour of a metal", "method": {"name": "r²SCAN", "program": "dft", "known_error": "In our tests on 21 metals, its reflectance near 633 nm missed the measured one by 4 percentage points in the median, but by 19 to 28 in copper, TiN and AuAl₂, and in an earlier test by 38 in VN."}, "notes": ["The spectrum is that of independent particles, without local fields or spin–orbit coupling. The free electrons' damping isn't calculated, but taken as 0.1 eV. The transitions between bands are smeared by 0.1 eV, and their lifetimes, which would smooth peaks and dips, are left out.", "A reflectance is a flat surface's at normal incidence, and the colour is that of its mirror reflection in daylight. They and ε are means over polarisations. The film is free-standing and has that mean ε, and the sunlight is AM1.5G. The sphere is far smaller than the wavelength, and a value for a range is a mean over photon energy. The dip is the lowest clear local minimum from 390 to 750 nm, and its place is only rough.", "The lowest plasmon is taken as the first energy at which ε₁ rises through zero with an ε₂ under 2, or under 5 if that zero is sharp. The strongest peak of energy loss can lie far higher. Over 8 eV ε₁ often grazes zero, so the plasmon can be many eV wide, and another zero could have counted. Its energy hasn't been tested against measurement."], "values": {"unscreened_plasma_energy_of_free_electrons_eV": 2.7, "least_unscreened_plasma_energy_over_polarisations_eV": 2.2, "polarisation_of_plasmon_and_onset": "across c", "lowest_plasmon_eV": 13.71, "interband_onset_eV": null, "reflectance_percent": {"450 nm": 46, "550 nm": 50, "633 nm": 53, "650 nm": 55}, "permittivity_at_633_nm": {"ε1": -0.32, "ε2": 19}, "dip_in_reflectance": {"wavelength_nm": 440, "reflectance_percent": 46}, "interband_ε2": {"0.5 eV": 29, "0.75 eV": 17, "1 eV": 17, "1.25 eV": 29, "1.5 eV": 30, "2 eV": 18, "3 eV": 14, "5 eV": 8.2}, "plasmonic_quality_−ε1/ε2_at_633_nm": 0.02, "colour_CIELAB": {"L*": 76, "a*": 0, "b*": 4, "C*": 4}, "sunlight_absorbed_by_an_opaque_piece_percent": 47, "daylight_through_a_10_nm_film_percent": 26, "width_of_hyperbolic_range_eV": 0.0, "absorption_of_a_small_sphere_in_water_um2_per_um3": {"400 to 700 nm": 16, "700 to 1350 nm": 4.1}, "mean_interband_ε2_from_800_to_2500_nm": 23}, "structure": {"cell": {"a": 4.777, "c": 23.621}, "sites": [["Sc", "6c", 0, 0, 0.1204], ["Sc", "6c", 0, 0, 0.3713], ["Zn", "3a", 0, 0, 0], ["Zn", "6c", 0, 0, 0.254], ["Sn", "3b", 0, 0, 0.5]], "relaxed_in": "r²SCAN", "starting_structure": "a calculated one from the Alexandria database"}, "ground_state": {"method": "r²SCAN", "program": "dft", "energy_above_hull_meV_per_atom": 54, "magnetic_order": "none"}, "notes_on_the_results": {"notes": ["The free electrons' plasma energy is 2.70 eV (2.9 across c and 2.2 along c). The plasmon is given for light polarised across c, where the crystal conducts best. That polarisation's ε₁ first rises through zero at 0.69 eV, but with an ε₂ of 20 that is too damped to count as a plasmon. The lowest zero that is sharp, or has little loss, is the plasmon at 13.71 eV.", "Up to 8 eV, the mean ε₂ of the transitions between bands has local peaks of 31 at 1.4 eV and 12 at 5.4 eV. For light polarised across c, the ε₂ of the transitions between bands is already over 1 at 0.3 eV, the lowest energy that is looked at, so no onset is given. A clear window, in which it stays under 1 just above the plasmon, is looked for only where the plasmon lies under 5 eV.", "The absorption of a small sphere of it in water has no strong, clear peak between 0.5 and 5 eV, but rises to 54 μm² per μm³ by 5 eV. The sphere's plasmon needs ε₁ near −3.5 and a small ε₂.", "From 3.92 eV to 4.55 eV, ε₁ is negative for one polarisation and positive for another, and that is the widest of several such stretches. But to count as hyperbolic it has to be larger in size than ε₂ in both, and no such range is 0.05 eV wide. Within that stretch it comes nearest at 4.36 eV, where ε is 0.65 + 9.0i across c and −0.87 + 7.8i along c."]}, "run_times": {"this_property": ["r²SCAN single point with independent-particle optics (8 atoms, 500 k-points, 115 bands, k·p interpolation between the k-points): 71 s on 4 vCPUs (AMD EPYC)."]}}